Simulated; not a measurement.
{"material": "amorphous Be₀.₈Si₀.₂O₁.₂ on monolayer WS₂", "family": "amorphous insulators on monolayer channels", "design": {"channel": "WS2", "host": "Be", "guest": "Si", "share": 0.2, "nitrogen": 0}, "what": "one periodic stack of amorphous Be₀.₈Si₀.₂O₁.₂ and monolayer WS₂, with two interfaces", "formula": "Be56W12H8O88S24Si14", "method": "A stack is periodic, with one perfect trigonal prismatic sheet of 12 formula units between the two faces of a film of the insulator. The film was melted and quenched alone by the learned potential PET-MAD, with every mass set to 25 u, and four hydrogens on each face, which extra anions balance (two H₂O in an oxide). Restraints kept it within 21 Å, the anions apart, and each hydrogen on an anion near its face. That potential, with D3's dispersion, laid the sheet on the film and set the stack's height. Then r²SCAN+rVV10 relaxed its atoms for up to about eight steps at Γ, and r²SCAN at one other k-point lined up the sheet and the film's middle by the potentials at their atoms. The insulator's edges are medians over 6 cells of the glass alone, which PET-MAD quenched and r²SCAN relaxed. They are from PBE0 with 1/ε∞ of exact exchange, in one snapshot of PET-MAD's zero-point and 300 K vibrations. The sheet is cut from the 2H crystal, as r²SCAN+rVV10 relaxes that. Its edges are the free sheet's in HSE06, each moved as spin–orbit coupling moves r²SCAN's. The code is our DFT code, but for the crystal, the spin–orbit shifts and the glass's ε∞, which are VASP's.", "check_against_measurements": {"summary": "This method failed its check, against 20 barriers for holes by photoemission on MoS₂ and WS₂ of one or more layers. A change of insulator was 1.31 eV off (root mean square), where 0.5 was allowed and predicting no change gives 1.28. The values were 1.0 eV off, and the worst, one each of TiO₂ and ZnO, 2.5 eV. Three changes of channel on silica were 0.95 eV off, against 0.57. Six conduction edges by internal photoemission were from 0.4 eV too low to 1.4 eV too high. These figures are from before hydrogen was tethered to the anions in the melt. The channel's gap, which the barrier for electrons subtracts, is unchecked, as are the density, the permittivity and the bonds.", "properties": {}}, "caveats": ["The barriers rest on the dipoles of the film's faces, which the potential and the assumed amount of hydrogen set, and the standard errors leave that out. The potential feels no long-range field, and nothing keeps a film unpolarised. So a stack's barriers are for the film's middle, between faces whose own can differ by 2 eV. An insulator that is grown on a sheet may meet it quite differently, and its screening of the sheet's gap isn't included.", "A stack has a gap if r²SCAN gives it over 0.3 eV at its one k-point. The others are averaged in, and the mean is unsound if they are the majority.", "By our own rule, a cell is partly crystallised if its cations' strongest Bragg peak is over half a perfect crystal's. Glassy ones have 0.15 to 0.4 of it, and some lie between.", "The hybrid's gaps of these glasses can miss those of real films by about 2 eV either way. Silica's is 9.9 eV against a measured 8.9 (Afanas'ev and Stesmans, 2000).", "The quick quench leaves defects in some films, such as molecules of water, or silicon with under four anions."], "this_stack": {"electron_barrier_ev": 3.097, "hole_barrier_ev": 3.168, "r2scan_gap_at_one_k_point_ev": 2.487}, "mean_of_all_stacks": {"electron_barrier_ev": 2.983, "hole_barrier_ev": 3.281, "percent_with_a_gap": 100.0}, "partly_crystallised": false, "strongest_bragg_peak_of_the_cations": 0.241, "closest_pair_across_without_hydrogen": {"atoms": "S–O", "angstrom": 2.95}, "hydrogens_on_no_anion": 0, "oxygens_with_two_or_more_hydrogens": 1, "silicons_with_under_four_anions": 0, "quench_ps": 14.7, "structure_from_learned_potential": {"lattice_angstrom": [[10.97, 0.0, 0.0], [-5.485, 9.5, 0.0], [0.0, 0.0, 26.145]], "sites_fractional": [["W", 0.1746, 0.6752, 0.0554], ["S", 0.8407, 0.3416, 0.9951], ["S", 0.8394, 0.3439, 0.1134], ["W", 0.341, 0.0084, 0.0555], ["S", 0.0088, 0.6762, 0.9953], ["S", 0.0064, 0.6737, 0.1145], ["W", 0.1737, 0.1748, 0.0554], ["S", 0.8406, 0.842, 0.9961], ["S", 0.8407, 0.8424, 0.1154], ["W", 0.3405, 0.509, 0.0558], ["S", 0.0066, 0.1749, 0.9959], ["S", 0.0081, 0.1756, 0.1147], ["W", 0.5084, 0.8422, 0.0554], ["S", 0.174, 0.5084, 0.9958], ["S", 0.1726, 0.5081, 0.1154], ["W", 0.5067, 0.3415, 0.0552], ["S", 0.1738, 0.0082, 0.9958], ["S", 0.174, 0.0084, 0.1152], ["W", 0.6735, 0.675, 0.0556], ["S", 0.3399, 0.3422, 0.9959], ["S", 0.3396, 0.3413, 0.1152], ["W", 0.8407, 0.0086, 0.0557], ["S", 0.5071, 0.675, 0.9959], ["S", 0.5072, 0.6758, 0.1156], ["W", 0.6733, 0.1752, 0.055], ["S", 0.3412, 0.8417, 0.9957], ["S", 0.3425, 0.8422, 0.1148], ["W", 0.8399, 0.5094, 0.0542], ["S", 0.5068, 0.1749, 0.9955], ["S", 0.5079, 0.1756, 0.115], ["W", 0.0072, 0.8415, 0.0556], ["S", 0.6724, 0.5087, 0.9952], ["S", 0.6738, 0.5081, 0.1149], ["W", 0.0072, 0.3421, 0.0553], ["S", 0.6748, 0.0088, 0.9956], ["S", 0.6752, 0.0104, 0.1151], ["O", 0.4824, 0.1909, 0.516], ["O", 0.7092, 0.9461, 0.352], ["Be", 0.1923, 0.6344, 0.5611], ["Be", 0.2106, 0.6083, 0.6577], ["O", 0.9817, 0.83, 0.5816], ["O", 0.9655, 0.0737, 0.581], ["Si", 0.2996, 0.3479, 0.4122], ["Be", 0.7917, 0.5145, 0.6237], ["Si", 0.7481, 0.5216, 0.4927], ["O", 0.4306, 0.9501, 0.5602], ["Be", 0.5343, 0.0237, 0.2809], ["O", 0.8967, 0.6173, 0.4622], ["Be", 0.9723, 0.3866, 0.3261], ["O", 0.8345, 0.2522, 0.4444], ["Be", 0.0557, 0.6538, 0.3666], ["O", 0.3127, 0.9618, 0.4711], ["O", 0.0393, 0.476, 0.4674], ["O", 0.0692, 0.9581, 0.3405], ["Si", 0.3599, 0.8991, 0.6168], ["O", 0.5717, 0.0933, 0.3391], ["O", 0.0272, 0.8389, 0.6863], ["Be", 0.6318, 0.0153, 0.3746], ["O", 0.0678, 0.5577, 0.69], ["O", 0.1244, 0.4237, 0.3174], ["O", 0.2115, 0.9398, 0.7487], ["O", 0.7896, 0.7963, 0.3218], ["Si", 0.4269, 0.7676, 0.7422], ["O", 0.8184, 0.1428, 0.6523], ["O", 0.1852, 0.3372, 0.5597], ["Be", 0.6442, 0.568, 0.76], ["O", 0.593, 0.8254, 0.7356], ["O", 0.8289, 0.396, 0.643], ["O", 0.7785, 0.8796, 0.66], ["O", 0.4345, 0.9247, 0.7387], ["Be", 0.2044, 0.5167, 0.4741], ["O", 0.3127, 0.4117, 0.6472], ["Be", 0.4412, 0.6431, 0.5294], ["O", 0.9938, 0.5352, 0.2306], ["Be", 0.3171, 0.8053, 0.3275], ["O", 0.8352, 0.3869, 0.7478], ["Be", 0.8101, 0.0084, 0.626], ["O", 0.2717, 0.4476, 0.8282], ["O", 0.3642, 0.6812, 0.3405], ["Si", 0.6813, 0.7719, 0.702], ["O", 0.3559, 0.2622, 0.8203], ["O", 0.6135, 0.9877, 0.4318], ["O", 0.8133, 0.026, 0.493], ["Be", 0.3927, 0.5282, 0.6888], ["O", 0.1297, 0.7179, 0.4212], ["Be", 0.9438, 0.8106, 0.3223], ["Be", 0.8766, 0.7064, 0.7152], ["Be", 0.868, 0.1095, 0.5447], ["Be", 0.2306, 0.5594, 0.8054], ["Be", 0.9439, 0.7491, 0.6347], ["O", 0.9247, 0.6808, 0.363], ["O", 0.2833, 0.5994, 0.5219], ["Si", 0.7427, 0.2294, 0.6421], ["O", 0.2616, 0.733, 0.6155], ["Be", 0.0185, 0.7209, 0.5623], ["Be", 0.083, 0.8045, 0.7358], ["O", 0.3113, 0.6334, 0.2509], ["O", 0.3117, 0.2621, 0.4589], ["Si", 0.2899, 0.8416, 0.4321], ["O", 0.2884, 0.9813, 0.6424], ["Be", 0.8842, 0.3369, 0.4991], ["Be", 0.3228, 0.4337, 0.5893], ["Si", 0.1826, 0.1142, 0.3275], ["O", 0.6638, 0.45, 0.3487], ["O", 0.1958, 0.0964, 0.5734], ["O", 0.1786, 0.2392, 0.3701], ["Si", 0.3812, 0.4081, 0.7956], ["O", 0.7046, 0.9763, 0.5757], ["O", 0.9206, 0.2732, 0.5449], ["Si", 0.9916, 0.5251, 0.7467], ["Be", 0.597, 0.5354, 0.573], ["O", 0.1068, 0.4965, 0.6036], ["O", 0.3374, 0.9238, 0.3757], ["Be", 0.3914, 0.6482, 0.3967], ["Be", 0.6431, 0.6541, 0.4401], ["O", 0.278, 0.4823, 0.4268], ["O", 0.9734, 0.7548, 0.2685], ["O", 0.5744, 0.2314, 0.7866], ["O", 0.7625, 0.725, 0.7452], ["Be", 0.4491, 0.6701, 0.2845], ["O", 0.6408, 0.0894, 0.2397], ["Be", 0.257, 0.0984, 0.6247], ["Si", 0.4387, 0.0989, 0.3655], ["Be", 0.5421, 0.4787, 0.3316], ["Be", 0.4409, 0.1887, 0.8152], ["Be", 0.9428, 0.3791, 0.235], ["Be", 0.401, 0.0294, 0.5181], ["Be", 0.0345, 0.9797, 0.5761], ["O", 0.6273, 0.193, 0.6934], ["O", 0.9542, 0.6157, 0.606], ["O", 0.5576, 0.7052, 0.4067], ["O", 0.1656, 0.1987, 0.2804], ["O", 0.6286, 0.494, 0.4483], ["Be", 0.2262, 0.5848, 0.3038], ["Be", 0.5342, 0.0252, 0.697], ["O", 0.5608, 0.6108, 0.6824], ["Be", 0.183, 0.9874, 0.6943], ["Be", 0.8204, 0.5176, 0.3552], ["O", 0.3533, 0.705, 0.7952], ["Be", 0.0735, 0.6915, 0.2601], ["O", 0.1543, 0.227, 0.8856], ["O", 0.9048, 0.254, 0.2006], ["Si", 0.6682, 0.3184, 0.74], ["O", 0.1907, 0.7763, 0.2153], ["Be", 0.1577, 0.3058, 0.3143], ["O", 0.8029, 0.631, 0.6648], ["O", 0.6461, 0.1826, 0.5899], ["O", 0.4957, 0.2124, 0.4124], ["O", 0.6237, 0.4489, 0.6138], ["O", 0.3438, 0.1374, 0.3292], ["Be", 0.6945, 0.9028, 0.5236], ["O", 0.4634, 0.5445, 0.5651], ["O", 0.9333, 0.4631, 0.3691], ["Be", 0.7211, 0.8106, 0.3792], ["Be", 0.321, 0.7738, 0.2396], ["O", 0.866, 0.2919, 0.2869], ["O", 0.8417, 0.0319, 0.2633], ["O", 0.3749, 0.7573, 0.4368], ["Be", 0.1257, 0.1865, 0.5698], ["Be", 0.0486, 0.6299, 0.4738], ["Be", 0.9382, 0.3917, 0.4216], ["Be", 0.5671, 0.3855, 0.3996], ["O", 0.112, 0.6953, 0.5268], ["Be", 0.6239, 0.2627, 0.5439], ["Si", 0.8055, 0.153, 0.2458], ["O", 0.3911, 0.8952, 0.2792], ["O", 0.147, 0.6852, 0.3155], ["Be", 0.0649, 0.3663, 0.5706], ["O", 0.4949, 0.541, 0.289], ["Be", 0.8902, 0.7135, 0.4181], ["O", 0.5377, 0.5355, 0.8004], ["Si", 0.7311, 0.8921, 0.2952], ["Be", 0.4125, 0.2049, 0.4658], ["O", 0.2233, 0.1419, 0.677], ["Be", 0.3403, 0.9568, 0.7748], ["Be", 0.9893, 0.5098, 0.6339], ["Be", 0.7608, 0.0919, 0.4544], ["O", 0.5675, 0.7715, 0.502], ["O", 0.7202, 0.607, 0.5352], ["Be", 0.6357, 0.5201, 0.668], ["O", 0.083, 0.5111, 0.7903], ["Be", 0.5891, 0.0144, 0.5877], ["O", 0.7561, 0.3845, 0.514], ["O", 0.588, 0.8004, 0.2658], ["O", 0.4433, 0.4143, 0.3781], ["O", 0.3712, 0.0259, 0.8294], ["O", 0.9676, 0.6617, 0.7551], ["Be", 0.2736, 0.2961, 0.6876], ["O", 0.631, 0.4397, 0.7233], ["O", 0.3436, 0.6484, 0.6965], ["O", 0.33, 0.395, 0.7361], ["Be", 0.5397, 0.8232, 0.4483], ["O", 0.7935, 0.7717, 0.4243], ["O", 0.5122, 0.9519, 0.6451], ["H", 0.927, 0.7631, 0.2388], ["H", 0.5494, 0.5631, 0.2581], ["H", 0.0231, 0.5668, 0.1959], ["H", 0.208, 0.8702, 0.2101], ["H", 0.2235, 0.2139, 0.866], ["H", 0.2073, 0.3693, 0.8518], ["H", 0.2843, 0.9908, 0.8478], ["H", 0.1937, 0.2527, 0.9196]]}, "structure_after_r2scan": {"lattice_angstrom": [[10.97, 0.0, 0.0], [-5.485, 9.5, 0.0], [0.0, 0.0, 26.145]], "sites_fractional": [["W", 0.177, 0.6887, 0.0383], ["S", 0.8435, 0.3549, 0.9781], ["S", 0.8432, 0.3565, 0.0981], ["W", 0.3438, 0.0219, 0.0382], ["S", 0.0107, 0.689, 0.978], ["S", 0.0096, 0.688, 0.0981], ["W", 0.1772, 0.1887, 0.0384], ["S", 0.8434, 0.8555, 0.9784], ["S", 0.8435, 0.8547, 0.0985], ["W", 0.3434, 0.522, 0.0384], ["S", 0.0094, 0.1884, 0.9791], ["S", 0.0109, 0.1888, 0.0985], ["W", 0.5107, 0.8555, 0.0384], ["S", 0.1767, 0.5218, 0.9784], ["S", 0.1766, 0.5222, 0.0986], ["W", 0.5101, 0.3552, 0.0381], ["S", 0.177, 0.022, 0.9781], ["S", 0.1771, 0.0217, 0.0983], ["W", 0.6766, 0.6885, 0.0382], ["S", 0.3433, 0.3556, 0.9782], ["S", 0.3437, 0.3553, 0.0983], ["W", 0.8432, 0.0216, 0.0388], ["S", 0.51, 0.6886, 0.9783], ["S", 0.5103, 0.6887, 0.0984], ["W", 0.6771, 0.1887, 0.0384], ["S", 0.3439, 0.8551, 0.9782], ["S", 0.344, 0.8554, 0.0982], ["W", 0.8432, 0.522, 0.0377], ["S", 0.5104, 0.1886, 0.9781], ["S", 0.5101, 0.1887, 0.0983], ["W", 0.0102, 0.8553, 0.0382], ["S", 0.6763, 0.522, 0.9779], ["S", 0.6769, 0.5217, 0.0981], ["W", 0.0099, 0.3557, 0.0386], ["S", 0.6773, 0.0221, 0.9784], ["S", 0.6769, 0.0223, 0.0988], ["O", 0.4918, 0.1951, 0.5192], ["O", 0.7174, 0.9627, 0.3563], ["Be", 0.1881, 0.617, 0.5649], ["Be", 0.2276, 0.6127, 0.6709], ["O", 0.0026, 0.8363, 0.5873], ["O", 0.0272, 0.0727, 0.5407], ["Si", 0.3002, 0.3496, 0.419], ["Be", 0.7987, 0.5118, 0.6299], ["Si", 0.7472, 0.5099, 0.4973], ["O", 0.4161, 0.9484, 0.5668], ["Be", 0.5258, 0.0255, 0.284], ["O", 0.8921, 0.6147, 0.4657], ["Be", 0.9646, 0.3896, 0.3266], ["O", 0.8328, 0.2527, 0.446], ["Be", 0.0499, 0.6595, 0.3704], ["O", 0.2965, 0.9598, 0.4792], ["O", 0.0407, 0.4781, 0.4677], ["O", 0.0651, 0.9587, 0.3454], ["Si", 0.353, 0.8851, 0.6231], ["O", 0.5658, 0.0961, 0.3417], ["O", 0.0284, 0.8398, 0.6933], ["Be", 0.6291, 0.0228, 0.3769], ["O", 0.0746, 0.5376, 0.6934], ["O", 0.118, 0.4249, 0.3232], ["O", 0.2203, 0.9414, 0.7531], ["O", 0.7872, 0.8047, 0.3255], ["Si", 0.4358, 0.7687, 0.7555], ["O", 0.8101, 0.1257, 0.6542], ["O", 0.2111, 0.3257, 0.566], ["Be", 0.6495, 0.5577, 0.7674], ["O", 0.5996, 0.8162, 0.7509], ["O", 0.8338, 0.3873, 0.6453], ["O", 0.7676, 0.8685, 0.6703], ["O", 0.4444, 0.9246, 0.7476], ["Be", 0.2067, 0.5245, 0.4761], ["O", 0.3123, 0.4205, 0.6554], ["Be", 0.4435, 0.6343, 0.534], ["O", 0.997, 0.5406, 0.2298], ["Be", 0.309, 0.8073, 0.3326], ["O", 0.8419, 0.3778, 0.7523], ["Be", 0.7549, 0.9723, 0.636], ["O", 0.2739, 0.4389, 0.8335], ["O", 0.3549, 0.6842, 0.346], ["Si", 0.682, 0.7621, 0.7142], ["O", 0.3602, 0.2535, 0.8271], ["O", 0.5998, 0.9922, 0.434], ["O", 0.7884, 0.0202, 0.4966], ["Be", 0.3962, 0.5234, 0.6999], ["O", 0.1245, 0.7212, 0.4249], ["Be", 0.9387, 0.8125, 0.3265], ["Be", 0.8828, 0.7014, 0.7206], ["Be", 0.923, 0.1181, 0.5256], ["Be", 0.2365, 0.5556, 0.8133], ["Be", 0.9541, 0.7524, 0.6405], ["O", 0.9164, 0.6837, 0.3681], ["O", 0.2875, 0.5927, 0.5258], ["Si", 0.7423, 0.2209, 0.645], ["O", 0.2657, 0.717, 0.623], ["Be", 0.0235, 0.7145, 0.5685], ["Be", 0.0892, 0.806, 0.7416], ["O", 0.3063, 0.6368, 0.2562], ["O", 0.3104, 0.265, 0.468], ["Si", 0.2825, 0.8467, 0.4389], ["O", 0.2782, 0.9638, 0.6489], ["Be", 0.8975, 0.3385, 0.5009], ["Be", 0.3345, 0.4344, 0.5978], ["Si", 0.178, 0.1157, 0.3333], ["O", 0.659, 0.4518, 0.3514], ["O", 0.2449, 0.086, 0.567], ["O", 0.1781, 0.2398, 0.3775], ["Si", 0.3845, 0.398, 0.8022], ["O", 0.6677, 0.9311, 0.5844], ["O", 0.952, 0.2666, 0.5378], ["Si", 0.9994, 0.5155, 0.7503], ["Be", 0.6047, 0.5329, 0.5794], ["O", 0.0981, 0.4776, 0.5994], ["O", 0.333, 0.9264, 0.3818], ["Be", 0.3869, 0.6527, 0.4008], ["Be", 0.6421, 0.7093, 0.4551], ["O", 0.2808, 0.4865, 0.431], ["O", 0.9646, 0.7525, 0.2725], ["O", 0.5787, 0.2233, 0.7915], ["O", 0.7708, 0.7161, 0.7539], ["Be", 0.4436, 0.6755, 0.2902], ["O", 0.6295, 0.0909, 0.2421], ["Be", 0.2663, 0.0897, 0.6256], ["Si", 0.4326, 0.0989, 0.3692], ["Be", 0.5363, 0.4803, 0.3374], ["Be", 0.4486, 0.1835, 0.8228], ["Be", 0.9298, 0.3818, 0.232], ["Be", 0.3679, 0.0385, 0.5305], ["Be", 0.073, 0.9758, 0.5626], ["O", 0.6301, 0.1888, 0.6972], ["O", 0.9641, 0.6156, 0.614], ["O", 0.5564, 0.7232, 0.4088], ["O", 0.158, 0.201, 0.2872], ["O", 0.6221, 0.4623, 0.456], ["Be", 0.2184, 0.5861, 0.3084], ["Be", 0.5309, 0.0219, 0.7029], ["O", 0.5632, 0.6021, 0.6941], ["Be", 0.1863, 0.9863, 0.6976], ["Be", 0.815, 0.5208, 0.3582], ["O", 0.3559, 0.7066, 0.8076], ["Be", 0.068, 0.6941, 0.2623], ["O", 0.0969, 0.1846, 0.8597], ["O", 0.8845, 0.2549, 0.1976], ["Si", 0.6745, 0.3113, 0.7453], ["O", 0.1895, 0.783, 0.2181], ["Be", 0.1527, 0.3083, 0.3214], ["O", 0.8079, 0.6308, 0.6699], ["O", 0.6492, 0.1724, 0.5921], ["O", 0.4907, 0.2113, 0.4155], ["O", 0.6279, 0.446, 0.6211], ["O", 0.3385, 0.1381, 0.3328], ["Be", 0.6866, 0.8968, 0.5301], ["O", 0.4735, 0.5478, 0.5726], ["O", 0.9245, 0.4637, 0.3706], ["Be", 0.7216, 0.8166, 0.3823], ["Be", 0.3164, 0.7774, 0.2441], ["O", 0.8623, 0.2988, 0.2853], ["O", 0.8341, 0.0376, 0.264], ["O", 0.3653, 0.7583, 0.4441], ["Be", 0.188, 0.1898, 0.5437], ["Be", 0.0446, 0.6292, 0.477], ["Be", 0.9341, 0.3938, 0.4226], ["Be", 0.5693, 0.3855, 0.4035], ["O", 0.1107, 0.6857, 0.5311], ["Be", 0.6329, 0.2556, 0.5459], ["Si", 0.795, 0.1565, 0.245], ["O", 0.3823, 0.8972, 0.2844], ["O", 0.1385, 0.6869, 0.3189], ["Be", 0.0847, 0.3511, 0.5708], ["O", 0.4843, 0.5425, 0.2958], ["Be", 0.8783, 0.7113, 0.4237], ["O", 0.5409, 0.5263, 0.807], ["Si", 0.7295, 0.9026, 0.2993], ["Be", 0.434, 0.2288, 0.4708], ["O", 0.2298, 0.1414, 0.6754], ["Be", 0.3451, 0.9553, 0.7819], ["Be", 0.9975, 0.4988, 0.6355], ["Be", 0.7439, 0.0945, 0.4581], ["O", 0.5746, 0.7588, 0.501], ["O", 0.7253, 0.5986, 0.5406], ["Be", 0.6416, 0.5173, 0.675], ["O", 0.0909, 0.5048, 0.7946], ["Be", 0.5766, 0.0031, 0.5907], ["O", 0.7713, 0.3819, 0.5207], ["O", 0.5813, 0.8089, 0.2735], ["O", 0.4431, 0.4156, 0.3853], ["O", 0.3774, 0.0206, 0.8368], ["O", 0.9795, 0.6551, 0.7569], ["Be", 0.274, 0.2932, 0.6909], ["O", 0.6414, 0.4355, 0.7297], ["O", 0.3529, 0.6496, 0.7097], ["O", 0.3336, 0.3827, 0.7423], ["Be", 0.5303, 0.831, 0.4492], ["O", 0.7892, 0.7791, 0.4303], ["O", 0.5062, 0.9467, 0.6517], ["H", 0.9133, 0.7569, 0.2435], ["H", 0.5226, 0.546, 0.2623], ["H", 0.0448, 0.5768, 0.1976], ["H", 0.2089, 0.8785, 0.2153], ["H", 0.1776, 0.1708, 0.855], ["H", 0.1901, 0.3478, 0.8457], ["H", 0.2948, 0.9867, 0.8578], ["H", 0.0715, 0.1679, 0.8955]]}, "definitions": "The barrier for holes is the channel's valence edge less the insulator's, and that for electrons is the insulator's conduction edge less the channel's. By our own rule, the glass's valence edge passes over one filled level for every 20 anions, which in oxides usually puts it 0.2 to 0.7 eV under the highest, and with nitrogen can put it further. Its conduction edge passes over up to as many empty levels that are spread over fewer than ten atoms.", "run_times": ["r²SCAN and HSE06 on the channel in our DFT code, 2 runs (3 to 12 atoms): 22 to 28 s each on 16 vCPUs (AMD EPYC, Intel Xeon).", "melt, quench and vibrations of the glass with PET-MAD, 6 runs (143 atoms): 2,353 to 3,556 s each on 4 vCPUs (AMD EPYC).", "r²SCAN relaxation of the glass in our DFT code, 6 runs (143 atoms): 131 to 321 s each on 16 vCPUs (AMD EPYC, Intel Xeon).", "levels of the glass in our DFT code, once with HSE06 and twice with dielectric-dependent PBE0, 6 runs (143 atoms): 154 to 404 s each on 16 vCPUs (AMD EPYC, Intel Xeon).", "melt and quench of the film with PET-MAD, 16 runs (166 atoms): 2,643 to 6,066 s each on 4 vCPUs (AMD EPYC).", "relaxation of the sheet on the film with PET-MAD and D3, 16 runs (202 atoms): 219 to 972 s each on 4 vCPUs (AMD EPYC, Intel Xeon).", "r²SCAN+rVV10 relaxation of the stack in our DFT code, 16 runs (202 atoms): 45 to 207 s each on 16 vCPUs (AMD EPYC, Intel Xeon)."]}